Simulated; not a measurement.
{"formula": "CaZrRuO6", "space_group": "P-31c", "property": "magnetocrystalline anisotropy and orbital moments", "method": {"name": "r²SCAN with spin–orbit coupling, by second variation with a local stand-in for r²SCAN's exchange–correlation kernel in the spins' response", "program": "dft", "known_error": "On 20 ferromagnetic metals in our tests, given their measured structures and orders, it had the measured easy direction for 15 and the anisotropy constant within a factor of two for 10, but another order can reverse its sign."}, "notes": ["These values belong to the calculated collinear order, which may well not be the real one, and another order would have others.", "The finest k-mesh has 1,568 points, with 135 empty bands and a smearing of 0.1 eV.", "The remaining notes are on the crystal's structure and ground state.", "Without a U, r²SCAN can turn an insulating oxide or halide with moments into a metal.", "r²SCAN can give a metal moments that are too large, or that the real one lacks, and can choose the wrong order."], "caution": "The crystal's structure or ground state is in some doubt; see the notes after the results.", "structure": {"cell": {"a": 5.305, "c": 9.761}, "sites": [["Ca", "2b", 0, 0, 0], ["Zr", "2c", "1/3", "2/3", 0.25], ["Ru", "2d", "2/3", "1/3", 0.25], ["O", "12i", 0.0246, 0.3764, 0.6404]], "relaxed_in": "r²SCAN", "starting_structure": "a calculated one from the Alexandria database"}, "values": {"anisotropy_constant_MJ_per_m3": null}, "ground_state": {"method": "r²SCAN", "program": "dft", "energy_above_hull_meV_per_atom": 120, "magnetic_order": "ferromagnetic"}, "notes_on_the_results": {"notes": ["None of the figures below is given as a value, since it is an oxide or a halide that comes out as a metal, which is often false and then spoils the anisotropy.", "Spin–orbit coupling is added to the collinear state by second variation. In r²SCAN the spin moments within atomic spheres are Ru 1.13, O 0.06 μB. The net spin moment gives μ₀M = 0.20 T.", "The spins come out lying in the plane at right angles to c. Along c they cost 1.16 meV per magnetic atom more, so K = −1.56 MJ/m³, to within about 0.02 from the k-points and their smearing.", "Orbital moments within atomic spheres, in second variation, with the spins along c and then along [1 −1 0], and positive where parallel to the atom's spin: Zr 0.002 and 0.003; Ru −0.055 and −0.080; O −0.001 and −0.003 μB.", "The remaining notes are on the crystal's structure and ground state.", "The Ru ions lie on a symmetry axis and, by a rough count from the net moment, may have their d level partly filled. Uniform strains that split it led to no clearly lower state, but no run started from a Jahn–Teller distortion that alternates from ion to ion. So r²SCAN could have missed a gap that needs such a distortion, or an order of the orbitals or charges.", "The ground state leaves out spin–orbit coupling, which is strong on Ru, and can change or remove the moments, and with them the order and any gap."]}, "run_times": {"this_property": ["r²SCAN single point with force-theorem magnetic anisotropy, 2 runs (18 atoms, 196 k-points, spin-polarised): 37 s and 98 s (1,568-point k-mesh for the non-self-consistent bands) on 16 vCPUs (AMD EPYC).", "pymatgen, Ewald sums of magnetic dipoles: 2 s on 4 vCPUs (AMD EPYC).", "Together these used 36 vCPU-minutes."]}}